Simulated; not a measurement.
{"formula": "MgRu2Si", "space_group": "Fm-3m", "property": "plasma frequency and Fermi velocity", "method": {"name": "r²SCAN", "program": "The DFT code and BoltzTraP2 26.3.1", "known_error": "In our tests on 28 metals, its plasma frequencies missed the measured ones by 13% in the median and were mostly too high, most of all in the magnets Fe and FeSn, at 1.7 and 2.6 times the measured."}, "notes": ["BoltzTraP2 interpolated the bands from 328 irreducible k-points. The sums over the Fermi surface are at 300 K, without spin–orbit coupling. The plasma frequency is Drude's, unscreened. All electrons are taken to have one mean free path λ, which isn't calculated. Correlations that make electrons heavier are left out."], "caution": "The crystal's structure or ground state is in some doubt; see the notes after the results.", "values": {"plasma_frequency_eV": 7.45, "rms_fermi_velocity_1e5_m_per_s": 5.95, "resistivity_times_mean_free_path_1e-16_ohm_m2": 5.77}, "structure": {"cell": {"a": 5.95}, "sites": [["Mg", "4a", 0, 0, 0], ["Ru", "8c", 0.25, 0.25, 0.25], ["Si", "4b", 0.5, 0.5, 0.5]], "relaxed_in": "r²SCAN", "starting_structure": "a calculated one from the Alexandria database"}, "ground_state": {"method": "r²SCAN", "program": "dft", "energy_above_hull_meV_per_atom": 70, "magnetic_order": "none"}, "notes_on_the_results": {"notes": ["On their own k-mesh, these sums have 0.79 states per eV and atom at the Fermi level.", "The remaining notes are on the crystal's structure and ground state.", "Another structure of this formula, one from OQMD in space group Cmcm, lies 49 meV per atom below the crystal."]}, "run_times": {"this_property": ["r²SCAN single point with band energies, 5 runs (4 atoms, 1,024 k-points): from 8 s (bands at 56 k-points) to 16 s (bands at 320 k-points) on 4 vCPUs (Intel Xeon), summing to 63 s.", "BoltzTraP2, band interpolation and Boltzmann transport, 3 runs (4 atoms, 6 bands): from 11 s (56 irreducible k-points) to 15 s (328 irreducible k-points) on 4 vCPUs (AMD EPYC), summing to 38 s.", "Together these used 6.7 vCPU-minutes."]}}